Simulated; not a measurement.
{"material": "amorphous P₀.₉Tb₀.₁O₂.₄ on GaN", "family": "amorphous insulators on GaN and silicon carbide", "design": {"channel": "GaN", "host": "P", "guest": "Tb", "share": 0.1, "nitrogen": 0}, "what": "one periodic stack of amorphous P₀.₉Tb₀.₁O₂.₄ and GaN(0001), with two interfaces", "formula": "Ga120Tb3H18N120O86P29", "method": "Quenched from the melt with the learned potential PET-MAD, and partly relaxed in r²SCAN (our DFT code) with the channel's inner planes held. The barriers use this stack's line-up, HSE06 edges for the channel, and dielectric-dependent PBE0 edges for the vibrating glass. The channel is two mirrored halves, whose backs are capped with hydrogen and face each other across a gap.", "check_against_measurements": {"summary": "Barriers for holes were compared with 18 photoemission values from three groups, mostly of simple oxides on GaN. A change of insulator within one group's values was 0.63 eV off, against 1.03 eV for predicting no change, but among the metal oxides alone it was hardly better than predicting no change. Barriers for electrons failed the same check (1.6 eV off, no better than no change), and oxynitrides, the interface's own dipole and the other properties are unchecked.", "properties": {"barrier for holes": {"bar": "missed, with an error in a change of 0.63 eV, where 0.5 was allowed and predicting no change gives 1.03", "least_change_taken_as_resolved": "0.65 eV"}}, "failed": {"barrier for electrons": "an error in a change of 1.63 eV, against a bar of 0.50 and 1.60 for predicting no change"}}, "known_limit": "Against 12 measured cases on GaN and SiC, ten of this method's conduction edges were within about 0.8 eV, as often high as low. MgO's was about 3 eV too low, and that of an oxide of Al and Ti 1.5 eV too high. So a change in the barrier for electrons between insulators was no better than predicting none. Where our DFT code holds a lanthanide's 4f shell in the core, it uses pslibrary's PAW files with an added f projector. That projector was set by agreement with VASP, so a repeat in VASP isn't wholly independent.", "caveats": ["The learned potential treated Tb as Y. DFT has Tb with its 4f shell in the core, so the edges leave out any 4f levels.", "By our own rule, a cell is partly crystallised if its cations' strongest Bragg peak is over half a perfect crystal's. Glassy ones have 0.15 to 0.4 of it, and some lie between.", "The hybrid's gaps of these glasses can miss those of real films by about 2 eV either way. Silica's is 9.9 eV against a measured 8.9 (Afanas'ev and Stesmans, 2000), and MgO's barriers on GaN are 2.3 eV for holes and 0.1 for electrons, against a measured 1.2 and 2.8 (Supardan and colleagues, 2019)."], "quench_ps": 13.8, "partly_crystallised": false, "strongest_bragg_peak_of_the_cations": 0.216, "barriers_ev": {"electrons": 4.416, "holes": 1.601}, "r2scan_gap_at_one_k_point_ev": 1.337, "largest_force_left_ev_angstrom": 0.105, "structure_from_learned_potential": {"lattice_angstrom": [[9.567, 5.524, 0.0], [-9.567, 5.524, 0.0], [0.0, 0.0, 49.118]], "sites_fractional": [["Ga", 0.0055, 0.4998, 0.5713], ["Ga", 0.1656, 0.8337, 0.5702], ["Ga", 0.9969, 0.0103, 0.5741], ["Ga", 0.1697, 0.336, 0.5676], ["Ga", 0.3389, 0.6687, 0.5691], ["Ga", 0.3389, 0.1763, 0.5714], ["Ga", 0.5008, 0.5017, 0.5689], ["Ga", 0.6736, 0.834, 0.5744], ["Ga", 0.4929, 0.9983, 0.5725], ["Ga", 0.675, 0.3351, 0.5685], ["Ga", 0.8265, 0.663, 0.5733], ["Ga", 0.8307, 0.1646, 0.57], ["N", 0.1694, 0.6679, 0.5579], ["N", 0.3309, 0.004, 0.5585], ["N", 0.1684, 0.1669, 0.5582], ["N", 0.3362, 0.5034, 0.5557], ["N", 0.5071, 0.8394, 0.5593], ["N", 0.5077, 0.3363, 0.5573], ["N", 0.6678, 0.6671, 0.5579], ["N", 0.8335, 0.0009, 0.5578], ["N", 0.6615, 0.1614, 0.5585], ["N", 0.8426, 0.5064, 0.5579], ["N", 0.9957, 0.8365, 0.562], ["N", 0.998, 0.332, 0.5575], ["Ga", 0.1669, 0.6663, 0.5181], ["Ga", 0.3337, 0.0011, 0.5185], ["Ga", 0.1664, 0.1654, 0.5184], ["Ga", 0.3342, 0.5009, 0.517], ["Ga", 0.5027, 0.8352, 0.5191], ["Ga", 0.5007, 0.3336, 0.5179], ["Ga", 0.6673, 0.6675, 0.5186], ["Ga", 0.8333, 0.9993, 0.5187], ["Ga", 0.6656, 0.165, 0.5183], ["Ga", 0.8353, 0.502, 0.5183], ["Ga", 0.9983, 0.834, 0.5197], ["Ga", 0.9991, 0.3331, 0.5179], ["N", 0.0, 0.5, 0.5053], ["N", 0.1667, 0.8333, 0.5053], ["N", 0.0, 0.0, 0.5053], ["N", 0.1667, 0.3333, 0.5053], ["N", 0.3333, 0.6667, 0.5053], ["N", 0.3333, 0.1667, 0.5053], ["N", 0.5, 0.5, 0.5053], ["N", 0.6667, 0.8333, 0.5053], ["N", 0.5, 0.0, 0.5053], ["N", 0.6667, 0.3333, 0.5053], ["N", 0.8333, 0.6667, 0.5053], ["N", 0.8333, 0.1667, 0.5053], ["Ga", 0.0, 0.5, 0.4655], ["Ga", 0.1667, 0.8333, 0.4655], ["Ga", 0.0, 0.0, 0.4655], ["Ga", 0.1667, 0.3333, 0.4655], ["Ga", 0.3333, 0.6667, 0.4655], ["Ga", 0.3333, 0.1667, 0.4655], ["Ga", 0.5, 0.5, 0.4655], ["Ga", 0.6667, 0.8333, 0.4655], ["Ga", 0.5, 0.0, 0.4655], ["Ga", 0.6667, 0.3333, 0.4655], ["Ga", 0.8333, 0.6667, 0.4655], ["Ga", 0.8333, 0.1667, 0.4655], ["N", 0.1667, 0.6667, 0.4524], ["N", 0.3333, 1.0, 0.4524], ["N", 0.1667, 0.1667, 0.4524], ["N", 0.3333, 0.5, 0.4524], ["N", 0.5, 0.8333, 0.4524], ["N", 0.5, 0.3333, 0.4524], ["N", 0.6667, 0.6667, 0.4524], ["N", 0.8333, 1.0, 0.4524], ["N", 0.6667, 0.1667, 0.4524], ["N", 0.8333, 0.5, 0.4524], ["N", 0.0, 0.8333, 0.4524], ["N", 1.0, 0.3333, 0.4524], ["Ga", 0.1667, 0.6667, 0.4126], ["Ga", 0.3333, 1.0, 0.4126], ["Ga", 0.1667, 0.1667, 0.4126], ["Ga", 0.3333, 0.5, 0.4126], ["Ga", 0.5, 0.8333, 0.4126], ["Ga", 0.5, 0.3333, 0.4126], ["Ga", 0.6667, 0.6667, 0.4126], ["Ga", 0.8333, 1.0, 0.4126], ["Ga", 0.6667, 0.1667, 0.4126], ["Ga", 0.8333, 0.5, 0.4126], ["Ga", 0.0, 0.8333, 0.4126], ["Ga", 1.0, 0.3333, 0.4126], ["N", 0.0, 0.5, 0.3996], ["N", 0.1667, 0.8333, 0.3996], ["N", 0.0, 0.0, 0.3996], ["N", 0.1667, 0.3333, 0.3996], ["N", 0.3333, 0.6667, 0.3996], ["N", 0.3333, 0.1667, 0.3996], ["N", 0.5, 0.5, 0.3996], ["N", 0.6667, 0.8333, 0.3996], ["N", 0.5, 0.0, 0.3996], ["N", 0.6667, 0.3333, 0.3996], ["N", 0.8333, 0.6667, 0.3996], ["N", 0.8333, 0.1667, 0.3996], ["Ga", 0.0, 0.5, 0.3597], ["Ga", 0.1667, 0.8333, 0.3597], ["Ga", 0.0, 0.0, 0.3597], ["Ga", 0.1667, 0.3333, 0.3597], ["Ga", 0.3333, 0.6667, 0.3597], ["Ga", 0.3333, 0.1667, 0.3597], ["Ga", 0.5, 0.5, 0.3597], ["Ga", 0.6667, 0.8333, 0.3597], ["Ga", 0.5, 0.0, 0.3597], ["Ga", 0.6667, 0.3333, 0.3597], ["Ga", 0.8333, 0.6667, 0.3597], ["Ga", 0.8333, 0.1667, 0.3597], ["N", 0.1667, 0.6667, 0.3467], ["N", 0.3333, 1.0, 0.3467], ["N", 0.1667, 0.1667, 0.3467], ["N", 0.3333, 0.5, 0.3467], ["N", 0.5, 0.8333, 0.3467], ["N", 0.5, 0.3333, 0.3467], ["N", 0.6667, 0.6667, 0.3467], ["N", 0.8333, 1.0, 0.3467], ["N", 0.6667, 0.1667, 0.3467], ["N", 0.8333, 0.5, 0.3467], ["N", 0.0, 0.8333, 0.3467], ["N", 1.0, 0.3333, 0.3467], ["H", 0.3333, 1.0, 0.3259], ["H", 0.1667, 0.1667, 0.3259], ["H", 0.3333, 0.5, 0.3259], ["H", 0.5, 0.8333, 0.3259], ["H", 0.6667, 0.6667, 0.3259], ["H", 0.6667, 0.1667, 0.3259], ["H", 0.8333, 0.5, 0.3259], ["H", 0.0, 0.8333, 0.3259], ["H", 1.0, 0.3333, 0.3259], ["Ga", 0.9965, 0.4976, 0.0016], ["Ga", 0.1648, 0.8293, 0.0006], ["Ga", 0.0021, 0.002, 0.9987], ["Ga", 0.1641, 0.3321, 0.0005], ["Ga", 0.3293, 0.6632, 0.0025], ["Ga", 0.3277, 0.164, 0.999], ["Ga", 0.5025, 0.5024, 0.9994], ["Ga", 0.6657, 0.8327, 0.001], ["Ga", 0.4981, 0.9977, 0.002], ["Ga", 0.6634, 0.3224, 0.9974], ["Ga", 0.8285, 0.6655, 0.9996], ["Ga", 0.8289, 0.1626, 0.0017], ["N", 0.1626, 0.664, 0.0151], ["N", 0.3295, 0.9979, 0.0127], ["N", 0.1653, 0.1675, 0.0135], ["N", 0.3335, 0.4973, 0.0129], ["N", 0.4975, 0.8298, 0.0136], ["N", 0.4994, 0.3309, 0.0105], ["N", 0.6652, 0.6662, 0.0144], ["N", 0.8348, 0.9977, 0.0129], ["N", 0.664, 0.1644, 0.0149], ["N", 0.8262, 0.4953, 0.0114], ["N", 0.9985, 0.8322, 0.0118], ["N", 0.9965, 0.331, 0.0132], ["Ga", 0.1661, 0.6667, 0.0538], ["Ga", 0.3327, 1.0, 0.0527], ["Ga", 0.1665, 0.1666, 0.0528], ["Ga", 0.3339, 0.4993, 0.0528], ["Ga", 0.5002, 0.8331, 0.0533], ["Ga", 0.5004, 0.333, 0.0516], ["Ga", 0.6665, 0.6665, 0.0532], ["Ga", 0.8341, 0.9995, 0.0527], ["Ga", 0.6666, 0.1673, 0.0535], ["Ga", 0.8315, 0.499, 0.0521], ["Ga", 0.9996, 0.8334, 0.0522], ["Ga", 0.9998, 0.333, 0.053], ["N", 0.0, 0.5, 0.0659], ["N", 0.1667, 0.8333, 0.0659], ["N", 0.0, 0.0, 0.0659], ["N", 0.1667, 0.3333, 0.0659], ["N", 0.3333, 0.6667, 0.0659], ["N", 0.3333, 0.1667, 0.0659], ["N", 0.5, 0.5, 0.0659], ["N", 0.6667, 0.8333, 0.0659], ["N", 0.5, 0.0, 0.0659], ["N", 0.6667, 0.3333, 0.0659], ["N", 0.8333, 0.6667, 0.0659], ["N", 0.8333, 0.1667, 0.0659], ["Ga", 0.0, 0.5, 0.1058], ["Ga", 0.1667, 0.8333, 0.1058], ["Ga", 0.0, 0.0, 0.1058], ["Ga", 0.1667, 0.3333, 0.1058], ["Ga", 0.3333, 0.6667, 0.1058], ["Ga", 0.3333, 0.1667, 0.1058], ["Ga", 0.5, 0.5, 0.1058], ["Ga", 0.6667, 0.8333, 0.1058], ["Ga", 0.5, 0.0, 0.1058], ["Ga", 0.6667, 0.3333, 0.1058], ["Ga", 0.8333, 0.6667, 0.1058], ["Ga", 0.8333, 0.1667, 0.1058], ["N", 0.1667, 0.6667, 0.1188], ["N", 0.3333, 1.0, 0.1188], ["N", 0.1667, 0.1667, 0.1188], ["N", 0.3333, 0.5, 0.1188], ["N", 0.5, 0.8333, 0.1188], ["N", 0.5, 0.3333, 0.1188], ["N", 0.6667, 0.6667, 0.1188], ["N", 0.8333, 1.0, 0.1188], ["N", 0.6667, 0.1667, 0.1188], ["N", 0.8333, 0.5, 0.1188], ["N", 0.0, 0.8333, 0.1188], ["N", 1.0, 0.3333, 0.1188], ["Ga", 0.1667, 0.6667, 0.1586], ["Ga", 0.3333, 1.0, 0.1586], ["Ga", 0.1667, 0.1667, 0.1586], ["Ga", 0.3333, 0.5, 0.1586], ["Ga", 0.5, 0.8333, 0.1586], ["Ga", 0.5, 0.3333, 0.1586], ["Ga", 0.6667, 0.6667, 0.1586], ["Ga", 0.8333, 1.0, 0.1586], ["Ga", 0.6667, 0.1667, 0.1586], ["Ga", 0.8333, 0.5, 0.1586], ["Ga", 0.0, 0.8333, 0.1586], ["Ga", 1.0, 0.3333, 0.1586], ["N", 0.0, 0.5, 0.1717], ["N", 0.1667, 0.8333, 0.1717], ["N", 0.0, 0.0, 0.1717], ["N", 0.1667, 0.3333, 0.1717], ["N", 0.3333, 0.6667, 0.1717], ["N", 0.3333, 0.1667, 0.1717], ["N", 0.5, 0.5, 0.1717], ["N", 0.6667, 0.8333, 0.1717], ["N", 0.5, 0.0, 0.1717], ["N", 0.6667, 0.3333, 0.1717], ["N", 0.8333, 0.6667, 0.1717], ["N", 0.8333, 0.1667, 0.1717], ["Ga", 0.0, 0.5, 0.2115], ["Ga", 0.1667, 0.8333, 0.2115], ["Ga", 0.0, 0.0, 0.2115], ["Ga", 0.1667, 0.3333, 0.2115], ["Ga", 0.3333, 0.6667, 0.2115], ["Ga", 0.3333, 0.1667, 0.2115], ["Ga", 0.5, 0.5, 0.2115], ["Ga", 0.6667, 0.8333, 0.2115], ["Ga", 0.5, 0.0, 0.2115], ["Ga", 0.6667, 0.3333, 0.2115], ["Ga", 0.8333, 0.6667, 0.2115], ["Ga", 0.8333, 0.1667, 0.2115], ["N", 0.1667, 0.6667, 0.2245], ["N", 0.3333, 1.0, 0.2245], ["N", 0.1667, 0.1667, 0.2245], ["N", 0.3333, 0.5, 0.2245], ["N", 0.5, 0.8333, 0.2245], ["N", 0.5, 0.3333, 0.2245], ["N", 0.6667, 0.6667, 0.2245], ["N", 0.8333, 1.0, 0.2245], ["N", 0.6667, 0.1667, 0.2245], ["N", 0.8333, 0.5, 0.2245], ["N", 0.0, 0.8333, 0.2245], ["N", 1.0, 0.3333, 0.2245], ["H", 0.3333, 1.0, 0.2453], ["H", 0.1667, 0.1667, 0.2453], ["H", 0.3333, 0.5, 0.2453], ["H", 0.5, 0.8333, 0.2453], ["H", 0.6667, 0.6667, 0.2453], ["H", 0.6667, 0.1667, 0.2453], ["H", 0.8333, 0.5, 0.2453], ["H", 0.0, 0.8333, 0.2453], ["H", 1.0, 0.3333, 0.2453], ["O", 0.423, 0.7281, 0.9191], ["P", 0.7544, 0.5084, 0.6774], ["Tb", 0.7491, 0.8148, 0.6515], ["P", 0.9539, 0.0805, 0.8046], ["O", 0.9897, 0.8624, 0.6503], ["O", 0.3566, 0.367, 0.6491], ["O", 0.1932, 0.2332, 0.7625], ["O", 0.6363, 0.3727, 0.6883], ["O", 0.7877, 0.5924, 0.6101], ["O", 0.1786, 0.2148, 0.9262], ["P", 0.3705, 0.6868, 0.6367], ["P", 0.1564, 0.6551, 0.9552], ["O", 0.5202, 0.7889, 0.869], ["O", 0.9973, 0.2946, 0.9216], ["O", 0.7557, 0.7015, 0.8019], ["O", 0.7979, 0.6768, 0.9627], ["O", 0.5068, 0.3221, 0.7333], ["O", 0.3599, 0.2252, 0.6077], ["O", 0.6935, 0.0478, 0.7497], ["P", 0.0336, 0.602, 0.7021], ["O", 0.157, 0.9792, 0.9235], ["O", 0.9193, 0.6941, 0.7695], ["O", 0.0909, 0.1996, 0.8169], ["O", 0.3284, 0.7857, 0.841], ["O", 0.8493, 0.0277, 0.8297], ["P", 0.7764, 0.6746, 0.7731], ["O", 0.9464, 0.2554, 0.7392], ["O", 0.0958, 0.7235, 0.7238], ["O", 0.1546, 0.8969, 0.689], ["O", 0.7577, 0.7775, 0.7515], ["O", 0.024, 0.2952, 0.6395], ["P", 0.8421, 0.8746, 0.7271], ["O", 0.8558, 0.0484, 0.6504], ["O", 0.0323, 0.0334, 0.9618], ["O", 0.0673, 0.656, 0.8311], ["O", 0.979, 0.4548, 0.772], ["O", 0.5246, 0.0073, 0.9653], ["O", 0.7366, 0.324, 0.7307], ["P", 0.7314, 0.4496, 0.6235], ["O", 0.1789, 0.8142, 0.6075], ["O", 0.2937, 0.2833, 0.8505], ["O", 0.74, 0.3455, 0.6046], ["O", 0.4836, 0.4915, 0.6056], ["O", 0.0434, 0.1051, 0.8639], ["O", 0.9694, 0.8538, 0.7221], ["O", 0.2013, 0.3899, 0.6034], ["P", 0.2062, 0.7327, 0.8174], ["P", 0.8939, 0.9765, 0.8577], ["O", 0.2235, 0.9787, 0.7395], ["O", 0.6554, 0.0895, 0.9229], ["P", 0.8424, 0.1106, 0.7528], ["O", 0.1653, 0.6368, 0.9229], ["O", 0.104, 0.6211, 0.6764], ["O", 0.3803, 0.6932, 0.606], ["O", 0.7687, 0.8628, 0.7015], ["O", 0.2338, 0.5394, 0.6437], ["O", 0.894, 0.1459, 0.7842], ["P", 0.3024, 0.9017, 0.6261], ["O", 0.241, 0.6305, 0.8005], ["Tb", 0.997, 0.81, 0.8135], ["O", 0.8009, 0.9731, 0.8799], ["P", 0.1708, 0.1561, 0.8416], ["P", 0.0236, 0.4143, 0.7478], ["O", 0.0184, 0.5292, 0.964], ["O", 0.4381, 0.9921, 0.6104], ["O", 0.4111, 0.4706, 0.7488], ["O", 0.7229, 0.6149, 0.6672], ["O", 0.1489, 0.1088, 0.6702], ["O", 0.0247, 0.4775, 0.719], ["O", 0.6655, 0.8119, 0.9633], ["O", 0.649, 0.5258, 0.7642], ["P", 0.5508, 0.4769, 0.738], ["P", 0.6675, 0.6786, 0.9515], ["O", 0.2625, 0.9867, 0.6452], ["Tb", 0.6432, 0.8849, 0.9106], ["P", 0.4282, 0.3628, 0.6247], ["P", 0.2851, 0.6118, 0.9113], ["O", 0.2964, 0.1491, 0.9622], ["O", 0.4995, 0.7041, 0.7918], ["P", 0.3821, 0.6999, 0.8569], ["O", 0.671, 0.7009, 0.9214], ["O", 0.4961, 0.7143, 0.6521], ["P", 0.6025, 0.2661, 0.7163], ["O", 0.1639, 0.0252, 0.8316], ["O", 0.285, 0.6511, 0.9658], ["O", 0.3697, 0.5852, 0.8363], ["O", 0.1579, 0.353, 0.9637], ["O", 0.1854, 0.4537, 0.7488], ["O", 0.9672, 0.9684, 0.7912], ["O", 0.163, 0.7917, 0.9628], ["P", 0.1245, 0.9709, 0.663], ["O", 0.732, 0.8297, 0.6081], ["O", 0.8133, 0.4642, 0.6509], ["P", 0.1236, 0.4302, 0.6232], ["P", 0.165, 0.0807, 0.9433], ["O", 0.0452, 0.4938, 0.6091], ["P", 0.3674, 0.6025, 0.8035], ["P", 0.1287, 0.3207, 0.9333], ["O", 0.8767, 0.5696, 0.6988], ["P", 0.1258, 0.8818, 0.7202], ["O", 0.0179, 0.0989, 0.6088], ["O", 0.9107, 0.026, 0.7403], ["O", 0.7912, 0.1359, 0.9653], ["O", 0.3272, 0.8004, 0.6452], ["O", 0.609, 0.5742, 0.7155], ["O", 0.265, 0.6108, 0.8792], ["P", 0.2658, 0.3841, 0.7628], ["O", 0.6631, 0.2695, 0.9606], ["O", 0.8956, 0.8463, 0.8508], ["O", 0.5095, 0.1263, 0.7061], ["O", 0.5343, 0.5465, 0.9624], ["P", 0.6596, 0.1306, 0.9524], ["O", 0.579, 0.3781, 0.6337], ["O", 0.2592, 0.4665, 0.9191], ["P", 0.9257, 0.137, 0.6263], ["O", 0.2231, 0.8508, 0.8005], ["O", 0.8256, 0.1567, 0.6076], ["O", 0.2974, 0.4469, 0.7933]]}, "structure_after_r2scan": {"lattice_angstrom": [[9.567, 5.524, 0.0], [-9.567, 5.524, 0.0], [0.0, 0.0, 49.118]], "sites_fractional": [["Ga", 0.0041, 0.4991, 0.5714], ["Ga", 0.1643, 0.8331, 0.5705], ["Ga", 0.9958, 0.0095, 0.574], ["Ga", 0.1685, 0.3358, 0.5677], ["Ga", 0.3381, 0.6679, 0.5693], ["Ga", 0.3373, 0.1759, 0.5716], ["Ga", 0.5002, 0.5013, 0.5689], ["Ga", 0.6731, 0.8333, 0.5745], ["Ga", 0.4909, 0.9977, 0.5731], ["Ga", 0.6741, 0.3344, 0.5687], ["Ga", 0.8252, 0.6623, 0.5735], ["Ga", 0.8295, 0.1637, 0.5701], ["N", 0.1687, 0.6676, 0.5582], ["N", 0.3297, 0.0036, 0.5587], ["N", 0.1675, 0.1671, 0.5582], ["N", 0.3355, 0.503, 0.5558], ["N", 0.5057, 0.8392, 0.5595], ["N", 0.5068, 0.3355, 0.5574], ["N", 0.6671, 0.6664, 0.5578], ["N", 0.8328, 0.0006, 0.5577], ["N", 0.6603, 0.1604, 0.5586], ["N", 0.8416, 0.5055, 0.5579], ["N", 0.9947, 0.8357, 0.5619], ["N", 0.9971, 0.3317, 0.5575], ["Ga", 0.1668, 0.6663, 0.5183], ["Ga", 0.3335, 0.001, 0.5187], ["Ga", 0.1663, 0.1655, 0.5185], ["Ga", 0.3341, 0.5009, 0.5171], ["Ga", 0.5027, 0.8354, 0.5193], ["Ga", 0.5006, 0.3335, 0.518], ["Ga", 0.6674, 0.6675, 0.5186], ["Ga", 0.8332, 0.9993, 0.5187], ["Ga", 0.6652, 0.1647, 0.5185], ["Ga", 0.8353, 0.502, 0.5184], ["Ga", 0.9981, 0.8338, 0.5198], ["Ga", 0.999, 0.3331, 0.518], ["N", 0.0, 0.5, 0.5053], ["N", 0.1667, 0.8333, 0.5053], ["N", 0.0, 0.0, 0.5053], ["N", 0.1667, 0.3333, 0.5053], ["N", 0.3333, 0.6667, 0.5053], ["N", 0.3333, 0.1667, 0.5053], ["N", 0.5, 0.5, 0.5053], ["N", 0.6667, 0.8333, 0.5053], ["N", 0.5, 0.0, 0.5053], ["N", 0.6667, 0.3333, 0.5053], ["N", 0.8333, 0.6667, 0.5053], ["N", 0.8333, 0.1667, 0.5053], ["Ga", 0.0, 0.5, 0.4655], ["Ga", 0.1667, 0.8333, 0.4655], ["Ga", 0.0, 0.0, 0.4655], ["Ga", 0.1667, 0.3333, 0.4655], ["Ga", 0.3333, 0.6667, 0.4655], ["Ga", 0.3333, 0.1667, 0.4655], ["Ga", 0.5, 0.5, 0.4655], ["Ga", 0.6667, 0.8333, 0.4655], ["Ga", 0.5, 0.0, 0.4655], ["Ga", 0.6667, 0.3333, 0.4655], ["Ga", 0.8333, 0.6667, 0.4655], ["Ga", 0.8333, 0.1667, 0.4655], ["N", 0.1667, 0.6667, 0.4524], ["N", 0.3333, 1.0, 0.4524], ["N", 0.1667, 0.1667, 0.4524], ["N", 0.3333, 0.5, 0.4524], ["N", 0.5, 0.8333, 0.4524], ["N", 0.5, 0.3333, 0.4524], ["N", 0.6667, 0.6667, 0.4524], ["N", 0.8333, 1.0, 0.4524], ["N", 0.6667, 0.1667, 0.4524], ["N", 0.8333, 0.5, 0.4524], ["N", 0.0, 0.8333, 0.4524], ["N", 1.0, 0.3333, 0.4524], ["Ga", 0.1667, 0.6667, 0.4126], ["Ga", 0.3333, 1.0, 0.4126], ["Ga", 0.1667, 0.1667, 0.4126], ["Ga", 0.3333, 0.5, 0.4126], ["Ga", 0.5, 0.8333, 0.4126], ["Ga", 0.5, 0.3333, 0.4126], ["Ga", 0.6667, 0.6667, 0.4126], ["Ga", 0.8333, 1.0, 0.4126], ["Ga", 0.6667, 0.1667, 0.4126], ["Ga", 0.8333, 0.5, 0.4126], ["Ga", 0.0, 0.8333, 0.4126], ["Ga", 1.0, 0.3333, 0.4126], ["N", 0.0, 0.5, 0.3996], ["N", 0.1667, 0.8333, 0.3996], ["N", 0.0, 0.0, 0.3996], ["N", 0.1667, 0.3333, 0.3996], ["N", 0.3333, 0.6667, 0.3996], ["N", 0.3333, 0.1667, 0.3996], ["N", 0.5, 0.5, 0.3996], ["N", 0.6667, 0.8333, 0.3996], ["N", 0.5, 0.0, 0.3996], ["N", 0.6667, 0.3333, 0.3996], ["N", 0.8333, 0.6667, 0.3996], ["N", 0.8333, 0.1667, 0.3996], ["Ga", 0.0, 0.5, 0.3597], ["Ga", 0.1667, 0.8333, 0.3597], ["Ga", 0.0, 0.0, 0.3597], ["Ga", 0.1667, 0.3333, 0.3597], ["Ga", 0.3333, 0.6667, 0.3597], ["Ga", 0.3333, 0.1667, 0.3597], ["Ga", 0.5, 0.5, 0.3597], ["Ga", 0.6667, 0.8333, 0.3597], ["Ga", 0.5, 0.0, 0.3597], ["Ga", 0.6667, 0.3333, 0.3597], ["Ga", 0.8333, 0.6667, 0.3597], ["Ga", 0.8333, 0.1667, 0.3597], ["N", 0.1667, 0.6667, 0.3467], ["N", 0.3333, 1.0, 0.3467], ["N", 0.1667, 0.1667, 0.3467], ["N", 0.3333, 0.5, 0.3467], ["N", 0.5, 0.8333, 0.3467], ["N", 0.5, 0.3333, 0.3467], ["N", 0.6667, 0.6667, 0.3467], ["N", 0.8333, 1.0, 0.3467], ["N", 0.6667, 0.1667, 0.3467], ["N", 0.8333, 0.5, 0.3467], ["N", 0.0, 0.8333, 0.3467], ["N", 1.0, 0.3333, 0.3467], ["H", 0.3333, 1.0, 0.3259], ["H", 0.1667, 0.1667, 0.3259], ["H", 0.3333, 0.5, 0.3259], ["H", 0.5, 0.8333, 0.3259], ["H", 0.6667, 0.6667, 0.3259], ["H", 0.6667, 0.1667, 0.3259], ["H", 0.8333, 0.5, 0.3259], ["H", 0.0, 0.8333, 0.3259], ["H", 1.0, 0.3333, 0.3259], ["Ga", 0.998, 0.4985, 0.0012], ["Ga", 0.1662, 0.8296, 0.0001], ["Ga", 0.0037, 0.0028, 0.9986], ["Ga", 0.1658, 0.3329, 0.0008], ["Ga", 0.3312, 0.6642, 0.0025], ["Ga", 0.3287, 0.1642, 0.9988], ["Ga", 0.5038, 0.5041, 0.9988], ["Ga", 0.6674, 0.834, 0.001], ["Ga", 0.4994, 0.9988, 0.0017], ["Ga", 0.6645, 0.3236, 0.9973], ["Ga", 0.8297, 0.6669, 0.9995], ["Ga", 0.8298, 0.163, 0.0014], ["N", 0.1639, 0.6646, 0.015], ["N", 0.3307, 0.9982, 0.0126], ["N", 0.1667, 0.168, 0.0135], ["N", 0.3354, 0.4985, 0.013], ["N", 0.4992, 0.8313, 0.0135], ["N", 0.5002, 0.3321, 0.0103], ["N", 0.6664, 0.667, 0.0143], ["N", 0.8366, 0.9989, 0.0129], ["N", 0.6652, 0.1655, 0.0149], ["N", 0.828, 0.4966, 0.0112], ["N", 0.0003, 0.8329, 0.0117], ["N", 0.9977, 0.3318, 0.013], ["Ga", 0.1661, 0.6668, 0.0537], ["Ga", 0.3327, 0.9998, 0.0526], ["Ga", 0.1666, 0.1666, 0.0528], ["Ga", 0.3342, 0.4995, 0.0528], ["Ga", 0.5004, 0.8333, 0.0532], ["Ga", 0.5004, 0.3332, 0.0515], ["Ga", 0.6665, 0.6665, 0.0531], ["Ga", 0.8343, 0.9997, 0.0527], ["Ga", 0.6666, 0.1673, 0.0535], ["Ga", 0.8316, 0.4991, 0.052], ["Ga", 0.9999, 0.8334, 0.0521], ["Ga", 0.9997, 0.3331, 0.0529], ["N", 0.0, 0.5, 0.0659], ["N", 0.1667, 0.8333, 0.0659], ["N", 0.0, 0.0, 0.0659], ["N", 0.1667, 0.3333, 0.0659], ["N", 0.3333, 0.6667, 0.0659], ["N", 0.3333, 0.1667, 0.0659], ["N", 0.5, 0.5, 0.0659], ["N", 0.6667, 0.8333, 0.0659], ["N", 0.5, 0.0, 0.0659], ["N", 0.6667, 0.3333, 0.0659], ["N", 0.8333, 0.6667, 0.0659], ["N", 0.8333, 0.1667, 0.0659], ["Ga", 0.0, 0.5, 0.1058], ["Ga", 0.1667, 0.8333, 0.1058], ["Ga", 0.0, 0.0, 0.1058], ["Ga", 0.1667, 0.3333, 0.1058], ["Ga", 0.3333, 0.6667, 0.1058], ["Ga", 0.3333, 0.1667, 0.1058], ["Ga", 0.5, 0.5, 0.1058], ["Ga", 0.6667, 0.8333, 0.1058], ["Ga", 0.5, 0.0, 0.1058], ["Ga", 0.6667, 0.3333, 0.1058], ["Ga", 0.8333, 0.6667, 0.1058], ["Ga", 0.8333, 0.1667, 0.1058], ["N", 0.1667, 0.6667, 0.1188], ["N", 0.3333, 1.0, 0.1188], ["N", 0.1667, 0.1667, 0.1188], ["N", 0.3333, 0.5, 0.1188], ["N", 0.5, 0.8333, 0.1188], ["N", 0.5, 0.3333, 0.1188], ["N", 0.6667, 0.6667, 0.1188], ["N", 0.8333, 1.0, 0.1188], ["N", 0.6667, 0.1667, 0.1188], ["N", 0.8333, 0.5, 0.1188], ["N", 0.0, 0.8333, 0.1188], ["N", 1.0, 0.3333, 0.1188], ["Ga", 0.1667, 0.6667, 0.1586], ["Ga", 0.3333, 1.0, 0.1586], ["Ga", 0.1667, 0.1667, 0.1586], ["Ga", 0.3333, 0.5, 0.1586], ["Ga", 0.5, 0.8333, 0.1586], ["Ga", 0.5, 0.3333, 0.1586], ["Ga", 0.6667, 0.6667, 0.1586], ["Ga", 0.8333, 1.0, 0.1586], ["Ga", 0.6667, 0.1667, 0.1586], ["Ga", 0.8333, 0.5, 0.1586], ["Ga", 0.0, 0.8333, 0.1586], ["Ga", 1.0, 0.3333, 0.1586], ["N", 0.0, 0.5, 0.1717], ["N", 0.1667, 0.8333, 0.1717], ["N", 0.0, 0.0, 0.1717], ["N", 0.1667, 0.3333, 0.1717], ["N", 0.3333, 0.6667, 0.1717], ["N", 0.3333, 0.1667, 0.1717], ["N", 0.5, 0.5, 0.1717], ["N", 0.6667, 0.8333, 0.1717], ["N", 0.5, 0.0, 0.1717], ["N", 0.6667, 0.3333, 0.1717], ["N", 0.8333, 0.6667, 0.1717], ["N", 0.8333, 0.1667, 0.1717], ["Ga", 0.0, 0.5, 0.2115], ["Ga", 0.1667, 0.8333, 0.2115], ["Ga", 0.0, 0.0, 0.2115], ["Ga", 0.1667, 0.3333, 0.2115], ["Ga", 0.3333, 0.6667, 0.2115], ["Ga", 0.3333, 0.1667, 0.2115], ["Ga", 0.5, 0.5, 0.2115], ["Ga", 0.6667, 0.8333, 0.2115], ["Ga", 0.5, 0.0, 0.2115], ["Ga", 0.6667, 0.3333, 0.2115], ["Ga", 0.8333, 0.6667, 0.2115], ["Ga", 0.8333, 0.1667, 0.2115], ["N", 0.1667, 0.6667, 0.2245], ["N", 0.3333, 1.0, 0.2245], ["N", 0.1667, 0.1667, 0.2245], ["N", 0.3333, 0.5, 0.2245], ["N", 0.5, 0.8333, 0.2245], ["N", 0.5, 0.3333, 0.2245], ["N", 0.6667, 0.6667, 0.2245], ["N", 0.8333, 1.0, 0.2245], ["N", 0.6667, 0.1667, 0.2245], ["N", 0.8333, 0.5, 0.2245], ["N", 0.0, 0.8333, 0.2245], ["N", 1.0, 0.3333, 0.2245], ["H", 0.3333, 1.0, 0.2453], ["H", 0.1667, 0.1667, 0.2453], ["H", 0.3333, 0.5, 0.2453], ["H", 0.5, 0.8333, 0.2453], ["H", 0.6667, 0.6667, 0.2453], ["H", 0.6667, 0.1667, 0.2453], ["H", 0.8333, 0.5, 0.2453], ["H", 0.0, 0.8333, 0.2453], ["H", 1.0, 0.3333, 0.2453], ["O", 0.4307, 0.7242, 0.9192], ["P", 0.744, 0.502, 0.6774], ["Tb", 0.7424, 0.8132, 0.6521], ["P", 0.9562, 0.0874, 0.8034], ["O", 0.9831, 0.8587, 0.6535], ["O", 0.3565, 0.3725, 0.6492], ["O", 0.1897, 0.2436, 0.7614], ["O", 0.6237, 0.3655, 0.6876], ["O", 0.7839, 0.5876, 0.6101], ["O", 0.1838, 0.2127, 0.9261], ["P", 0.3642, 0.6855, 0.637], ["P", 0.1619, 0.6548, 0.9548], ["O", 0.5192, 0.8081, 0.8688], ["O", 0.0029, 0.2941, 0.9232], ["O", 0.7327, 0.7117, 0.8013], ["O", 0.8012, 0.6806, 0.9627], ["O", 0.4989, 0.3255, 0.7332], ["O", 0.3523, 0.226, 0.6078], ["O", 0.6933, 0.0597, 0.7507], ["P", 0.0246, 0.6085, 0.7016], ["O", 0.1565, 0.975, 0.9233], ["O", 0.8949, 0.6966, 0.7687], ["O", 0.0975, 0.202, 0.8153], ["O", 0.3084, 0.7746, 0.8422], ["O", 0.855, 0.0406, 0.829], ["P", 0.7544, 0.6823, 0.7728], ["O", 0.9459, 0.2649, 0.7382], ["O", 0.0777, 0.7269, 0.7237], ["O", 0.156, 0.9232, 0.6925], ["O", 0.7364, 0.7847, 0.7508], ["O", 0.0222, 0.2931, 0.6397], ["P", 0.8202, 0.8776, 0.726], ["O", 0.8534, 0.0465, 0.6504], ["O", 0.0346, 0.0326, 0.9617], ["O", 0.0429, 0.6495, 0.8344], ["O", 0.964, 0.4659, 0.7694], ["O", 0.524, 0.009, 0.9649], ["O", 0.7259, 0.3203, 0.7298], ["P", 0.7268, 0.4451, 0.6236], ["O", 0.1734, 0.8163, 0.6079], ["O", 0.3025, 0.2755, 0.8478], ["O", 0.735, 0.3407, 0.6047], ["O", 0.4825, 0.4924, 0.6056], ["O", 0.0514, 0.1055, 0.8622], ["O", 0.9373, 0.8432, 0.7184], ["O", 0.1988, 0.3917, 0.6035], ["P", 0.1787, 0.7097, 0.8198], ["P", 0.8976, 0.9835, 0.8563], ["O", 0.1705, 0.9684, 0.7449], ["O", 0.656, 0.0943, 0.9226], ["P", 0.8424, 0.1209, 0.7524], ["O", 0.1732, 0.6362, 0.9225], ["O", 0.0939, 0.6379, 0.6755], ["O", 0.3727, 0.6916, 0.6063], ["O", 0.7428, 0.8689, 0.7011], ["O", 0.227, 0.5385, 0.6443], ["O", 0.902, 0.1591, 0.7833], ["P", 0.2964, 0.9015, 0.6269], ["O", 0.2031, 0.5898, 0.8072], ["Tb", 0.9873, 0.8079, 0.8116], ["O", 0.8084, 0.9832, 0.879], ["P", 0.1749, 0.1523, 0.8392], ["P", 0.0181, 0.424, 0.7469], ["O", 0.0244, 0.5279, 0.9635], ["O", 0.4316, 0.9924, 0.611], ["O", 0.399, 0.4765, 0.7445], ["O", 0.716, 0.6093, 0.6662], ["O", 0.1436, 0.1165, 0.6668], ["O", 0.03, 0.4876, 0.7174], ["O", 0.669, 0.8162, 0.9634], ["O", 0.6268, 0.5323, 0.7643], ["P", 0.5413, 0.4804, 0.7367], ["P", 0.6721, 0.6846, 0.9513], ["O", 0.2557, 0.9818, 0.6469], ["Tb", 0.6476, 0.8928, 0.9097], ["P", 0.425, 0.3638, 0.6247], ["P", 0.2927, 0.6092, 0.9112], ["O", 0.2972, 0.1421, 0.9622], ["O", 0.4583, 0.7262, 0.7883], ["P", 0.3847, 0.7066, 0.8566], ["O", 0.6793, 0.7099, 0.9212], ["O", 0.4903, 0.7119, 0.652], ["P", 0.5896, 0.2629, 0.7164], ["O", 0.1618, 0.0194, 0.8285], ["O", 0.2908, 0.6528, 0.9657], ["O", 0.392, 0.6037, 0.8353], ["O", 0.1719, 0.3537, 0.9639], ["O", 0.1795, 0.4665, 0.7508], ["O", 0.9595, 0.9707, 0.7896], ["O", 0.166, 0.7904, 0.9623], ["P", 0.1194, 0.9753, 0.6642], ["O", 0.7315, 0.8286, 0.6081], ["O", 0.8057, 0.4574, 0.6512], ["P", 0.1194, 0.4288, 0.6234], ["P", 0.1666, 0.0772, 0.9431], ["O", 0.0388, 0.4902, 0.6094], ["P", 0.3539, 0.6071, 0.8032], ["P", 0.136, 0.3198, 0.9338], ["O", 0.8633, 0.5603, 0.6992], ["P", 0.0973, 0.8815, 0.722], ["O", 0.0164, 0.0973, 0.6088], ["O", 0.9029, 0.0309, 0.7387], ["O", 0.7902, 0.1355, 0.9651], ["O", 0.3216, 0.7986, 0.6455], ["O", 0.6096, 0.5756, 0.7141], ["O", 0.2747, 0.6049, 0.879], ["P", 0.2631, 0.3943, 0.7618], ["O", 0.6641, 0.2713, 0.9605], ["O", 0.8913, 0.85, 0.8489], ["O", 0.4901, 0.1223, 0.7075], ["O", 0.5388, 0.551, 0.9618], ["P", 0.6596, 0.1323, 0.9522], ["O", 0.5734, 0.3736, 0.6333], ["O", 0.2644, 0.463, 0.919], ["P", 0.9245, 0.1352, 0.6264], ["O", 0.2003, 0.8176, 0.7996], ["O", 0.825, 0.1554, 0.6075], ["O", 0.3122, 0.4576, 0.7921]]}, "definitions": "The barrier for holes is the channel's valence edge less the insulator's, and that for electrons is the insulator's conduction edge less the channel's. By our own rule, the glass's valence edge passes over one filled level for every 20 anions, which in oxides usually puts it 0.2 to 0.7 eV under the highest, and with nitrogen can put it further. Its conduction edge passes over up to as many empty levels that are spread over fewer than ten atoms.", "run_times": ["r²SCAN and HSE06 on the channel's crystal in our DFT code (4 atoms): 11 s on 16 vCPUs (Intel Xeon).", "melt, quench and vibrations of the glass with PET-MAD, 6 runs (109 atoms): 828 to 916 s each on 4 vCPUs (Intel Xeon).", "r²SCAN relaxation of the glass in our DFT code, 6 runs (109 atoms): 423 to 2,492 s each on 16 vCPUs (Intel Xeon).", "levels of the glass in our DFT code, once with HSE06 and twice with dielectric-dependent PBE0, 6 runs (109 atoms): 399 to 533 s each on 16 vCPUs (Intel Xeon).", "melt and quench of the insulator on the channel with PET-MAD, 10 runs (286 atoms): 1,171 to 1,795 s each on 16 vCPUs (AMD EPYC).", "r²SCAN relaxation of the stack in our DFT code, 10 runs (376 atoms): 745 to 2,177 s each on 16 vCPUs (Intel Xeon)."]}